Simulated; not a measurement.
{"formula": "SrTiO3", "space_group": "Imma", "property": "Seebeck coefficient against doping and temperature", "of": {"carriers": "electrons"}, "method": {"name": "Boltzmann equation at a constant relaxation time, on HSE06's bands with spin–orbit coupling, as our own script fitted them to its levels and r²SCAN's", "program": "The DFT code and BoltzTraP2 26.3.1"}, "notes": ["BoltzTraP2 interpolated the bands from 418 k-points that symmetry leaves distinct, and misses further points near the edges by about 1 meV.", "Each mass is that of one parabolic band with as many electrons and the same conductivity or Seebeck coefficient.", "The values without an axis are for grains of all orientations side by side.", "While one sign of carrier conducts, the coefficient depends on how the relaxation time changes with energy, and not on its length. The second set of values has scattering in proportion to the density of states, which in doped crystals missed measurements by more, nearly always falling short, and sometimes had the wrong sign.", "Doping only moves the Fermi level in the static crystal's bands, which is crude at 10²¹ per cm³. Phonon drag and polarons are left out, and whether the crystal can be so doped or so heated isn't calculated.", "The remaining notes are on the crystal's structure and ground state.", "The gap in r²SCAN is typically 20 to 30% too narrow, by our tests."], "caution": "Some of these results are doubtful; see the notes after them.", "structure": {"cell": {"a": 5.522, "b": 7.805, "c": 5.53}, "sites": [["Sr", "4e", 0, 0.25, 0.5003], ["Ti", "4a", 0, 0, 0], ["O", "4e", 0, 0.25, 0.0228], ["O", "8g", 0.25, 0.5115, 0.25]], "relaxed_in": "r²SCAN", "starting_structure": "a calculated one from the Open Quantum Materials Database"}, "values": {"net_doping_per_cm3": [1e+18, 1e+19, 1e+20, 1e+21], "seebeck_coefficient_microvolt_per_K": {"300 K": [-597, -400, -213, -77], "600 K": [-698, -500, -306, -132], "900 K": [-751, -553, -356, -169]}, "seebeck_coefficient_with_scattering_by_density_of_states_microvolt_per_K": {"300 K": [-522, -327, -153, -44], "600 K": [-632, -435, -244, -95], "900 K": [-696, -498, -304, -135]}, "seebeck_coefficient_by_axis_microvolt_per_K": {"a": {"300 K": [-595, -398, -211, -77], "600 K": [-697, -499, -305, -131], "900 K": [-750, -552, -355, -169]}, "b": {"300 K": [-602, -405, -216, -78], "600 K": [-701, -503, -308, -133], "900 K": [-753, -555, -358, -170]}, "c": {"300 K": [-595, -398, -211, -77], "600 K": [-697, -499, -305, -132], "900 K": [-750, -552, -355, -169]}}, "conductivity_over_relaxation_time_1e18_per_ohm_m_s": {"300 K": [0.04, 0.4, 4.0, 39], "600 K": [0.04, 0.4, 3.9, 38], "900 K": [0.038, 0.38, 3.8, 37]}, "conductivity_over_relaxation_time_by_axis_1e18_per_ohm_m_s": {"a": {"300 K": [0.042, 0.42, 4.1, 40], "600 K": [0.04, 0.4, 4.0, 39], "900 K": [0.039, 0.39, 3.9, 38]}, "b": {"300 K": [0.038, 0.38, 3.8, 38], "600 K": [0.038, 0.38, 3.8, 38], "900 K": [0.037, 0.37, 3.7, 36]}, "c": {"300 K": [0.041, 0.41, 4.1, 40], "600 K": [0.04, 0.4, 4.0, 39], "900 K": [0.039, 0.39, 3.9, 37]}}, "fermi_level_above_the_conduction_band_bottom_eV": {"300 K": [-0.1, -0.04, 0.03, 0.16], "600 K": [-0.28, -0.16, -0.03, 0.14], "900 K": [-0.47, -0.29, -0.11, 0.11]}, "conductivity_mass_in_electron_masses": {"300 K": [0.7, 0.7, 0.7, 0.72], "600 K": [0.71, 0.71, 0.71, 0.74], "900 K": [0.74, 0.74, 0.74, 0.76]}, "seebeck_mass_in_electron_masses": {"300 K": [2.2, 2.2, 2.3, 2.7], "600 K": [2.4, 2.5, 2.5, 2.6], "900 K": [2.5, 2.5, 2.5, 2.4]}, "highest_power_factor_over_relaxation_time_1e10_W_per_m_K2_s": {"300 K": 24, "600 K": 67, "900 K": 110}, "doping_at_that_power_factor_per_cm3": {"300 K": 7e+20, "600 K": 9e+20, "900 K": 1e+21}, "seebeck_coefficient_at_that_power_factor_microvolt_per_K": {"300 K": -94, "600 K": -137, "900 K": -169}, "with_a_coefficient_of_at_least_100_microvolt_per_K": {"highest_power_factor_over_relaxation_time_1e10_W_per_m_K2_s": {"300 K": 24}, "doping_at_that_power_factor_per_cm3": {"300 K": 6e+20}, "seebeck_coefficient_at_that_power_factor_microvolt_per_K": {"300 K": -101}}, "gap_of_these_bands_eV": 3.37}, "ground_state": {"method": "r²SCAN", "program": "dft", "energy_above_hull_meV_per_atom": 0, "magnetic_order": "none"}, "notes_on_the_results": {"notes": ["The bands are r²SCAN's, corrected by a fit to HSE06's own levels at 49 k-points. Near the edges the fit misses a point that is left out of it by about 1 meV, on average.", "The bands have a gap of 3.37 eV, against a gap of 2.29 eV in r²SCAN with spin–orbit coupling.", "Within 0.3 eV of their bottom, the conduction bands have minima at Γ (one valley, shared by 2 bands) and at Γ (one valley, 0.03 eV higher).", "The highest power factor is sought among the dopings of 10¹⁷ to 10²¹ per cm³ that give the coefficient the carriers' own sign, and leave the Fermi level within 0.5 eV of the gap. At 900 K it is still rising at one of those limits. At 300 K its coefficient is under 100 μV/K in size, so the carriers' own conduction of heat would leave a poor thermoelectric.", "The remaining notes are on the crystal's structure and ground state.", "The crystal's relaxation began in space group Pnma with 20 atoms in the primitive cell, and ended within 0.03 Å of the higher symmetry of space group Imma."], "on_the_method": {"known_error": "In our only tests with gaps over 1 eV in r²SCAN, on three oxides and TiCoSb, whose gaps reach 2.2 eV, it fell short of all 14 measured coefficients, typically by a third."}}, "run_times": {"this_property": ["r²SCAN+SOC single point with band energies, 5 runs (10 atoms, 4×4×4 k-mesh): from 10 s (bands at 58 k-points) to 22 s (bands at 94 k-points) on 16 vCPUs (AMD EPYC), summing to 85 s.", "r²SCAN+SOC single point with band energies, 2 runs (10 atoms, 4×4×4 k-mesh): 24 s (bands at 13 k-points) and 54 s (bands at 7 k-points) on 4 vCPUs.", "Gaussian-process model of a hybrid's correction to the bands, 3 runs: 2 s each on 4 vCPUs (AMD EPYC), summing to 6 s.", "HSE06+SOC single point with band energies, 2 runs (10 atoms, 48 k-points, light settings): 61 s (bands at 20 k-points) and 74 s (bands at 16 k-points) on 16 vCPUs (AMD EPYC).", "BoltzTraP2, band interpolation and Boltzmann transport (10 atoms, 10 bands, 418 irreducible k-points): 7 s on 4 vCPUs (AMD EPYC).", "BoltzTraP2, band interpolation and search for valleys (10 atoms, 10 bands, 418 irreducible k-points): 4 s on 4 vCPUs (AMD EPYC).", "Together these used 65 vCPU-minutes."]}}